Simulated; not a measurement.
{"what": "Modifying a surface, as before an etch: added N, on bare NiAl(110)", "coverage": "4 N atoms in the cell, which is 4.3 per nm², or 1/2 for each (1×1) cell of the unreconstructed face", "series": "The coverage changes, through 1, 4, 8, 12 and 16 in the cell.", "method": "Plane-wave PAW DFT in our DFT code, with a smooth cutoff centred on 570 eV, a Γ-centred 3×3 mesh, a dipole correction, and Gaussian smearing of 0.2 eV, extrapolated to zero. Slabs and gases were relaxed in r²SCAN+rVV10. RPBE and rev-vdW-DF2 are single points on the r²SCAN+rVV10 structures and lattice, and of those only rev-vdW-DF2 has dispersion. The cell keeps the untreated lattice, so a modified layer can be strained. Energies have no zero-point, thermal or spin–orbit terms, and none is a barrier. Each slab's energy had a search for lower electronic states, spin-polarised ones included. Each gas is the lowest of a few shapes, in each functional's own lowest spin, which needn't be the measured ground state.", "starting_surface": "Al₃₂Ni₃₂, over 92.4 Å². The slab was cut from the bulk crystal, with 4 atomic layers. The lowest 2 are held at the bulk's places.", "search": "Basin hopping with short anneals, on the learned potentials PET-MAD-XS and PET-MAD-S (1.6), which have no spin, tried 6,058 structures, with the added atoms on the surface, in its bonds and beneath it. From the lowest, 400 more were tried on another learned potential. The lowest structures at a lower coverage (repeated at other sites), at a neighbouring coverage (after a further search) and with other added elements were also tried here, first on a learned potential. The structure shown was missed by this coverage's own search, and found by a further search from a neighbouring coverage's lowest. The surface's own atoms could move, but none was added or lost. A structure didn't count if a molecule had come off, if two like added atoms had bonded, if one lay among the held atoms, or if it stood over 6 Å above the starting top. DFT calculated 25 of them and relaxed 11, with PET-MAD-S choosing the optimiser's steps. DFT ranked them without spin, apart from the few that had a search for lower states, and then tried 10 of the others again with spin. The lowest in this cell needn't be the real surface's form, nor one that it can reach.", "known_errors": "This kind's check against measurements passed for structures, and missed for energies and levels. In r²SCAN+rVV10, 25 bond lengths of adatoms on metals, Si and Ge were off by a mean 1.3% (0.03 Å), and the commonest site was right in all 30 layers, though for I on Ni(100) the lowest structure was a rebuilt one, and not the measured overlayer. It overbound H, O, Cl and I on metals by a mean 12% of the bond to the free atom (0.41 eV in 14 cases, against a mark of 8%), and by 28% in the four with a halogen. On those 14, rev-vdW-DF2 erred by 12% and RPBE by 5%. They take the lowest calculated coverage, which can be below the measured one. In r²SCAN+rVV10, eight changes of a work function, ionisation energy or electron affinity were off by a mean 38% (0.51 eV, against a mark of 25%), and 11 of 12 measured signs were right. The largest error was 87% (2.6 eV), for O on diamond, where the search found a rebuilt layer that the real surface needn't have. Against nine measured enthalpies of reactions among main-group gases, the bare electronic energies were off by a mean 2% (0.16 eV) in r²SCAN+rVV10, 8% in RPBE, 5% in rev-vdW-DF2 and 2% in HSE06. Against four of tungsten's fluorides, which also lack spin–orbit coupling, r²SCAN+rVV10 overbound by a mean 7% (0.9 eV). Removal energies haven't been checked against measurements, and aren't etch rates. They can jump by several eV between coverages, with how well the hole heals. Of about 1,600 whose remaining atoms another calculation also reached, a fifth were over 10% lower with the rest in its lowest known form. RPBE's removal energies can be far below the others'. In one test each on Si, TiN and HfO₂, relaxing the slabs in RPBE at its own volume raised them by 1, 5 and 19% (up to 0.65 eV), which closed under a fifth of that difference. A second search, twice as hard and from another seed, ended over 0.05 eV a cell above or below the first in 3 of 78 plain overlayers, and in 33 of 76 rebuilt layers. Those 33 differed by a median 3% of the mean reaction energy (0.04 eV), and four by over 10%. On the same structures and one k-point, VASP differed from our DFT code by a mean 0.7% in both 173 reaction energies (0.01 eV) and 100 removal energies (0.03 eV). Lower structures can still have been missed. A rebuilt layer's shift of levels depends on the structure that its search ended in, which all the methods share. In 76 such layers a second search moved it by a mean 22% (0.24 eV) in r²SCAN+rVV10, and by up to 2 eV, with a change of sign. It moved 78 plain overlayers' shifts by a mean 4%, and seven of those by 0.05 to 0.5 eV.", "lowest_structure_in_r²SCAN+rVV10": "Back bonds broken in the cell: 28. Added atoms that lie beneath a neighbour: 1. Atoms other than H, N, O, S and halogens that lie over 1.2 Å from the starting places that they best match: 3 Al (up to 5.0 Å; 2 lifted by over 1.5 Å, and at most 3.2) and 2 Ni (up to 4.7 Å). New bonds among the surface's own atoms: 15 Ni–Ni, 1 Al–Ni and 1 Al–Al.", "reaction_energies_eV (negative is downhill)": [{"reaction": "1/2 N₂(g) → N(surface)", "mean_from_the_starting_surface": {"r²SCAN+rVV10": -0.37, "RPBE": 0.22, "rev-vdW-DF2": -0.33}, "methods_on_its_sign": "they disagree, though the two with dispersion agree", "mean_from_1_to_4_in_the_cell": {"r²SCAN+rVV10": -0.32, "RPBE": 0.23, "rev-vdW-DF2": -0.32}}, {"reaction": "N(g) → N(surface)", "mean_from_the_starting_surface": {"r²SCAN+rVV10": -5.17, "RPBE": -4.83, "rev-vdW-DF2": -5.49}, "methods_on_its_sign": "they agree"}, {"reaction": "NH₃(g) → N(surface) + 3/2 H₂(g)", "mean_from_the_starting_surface": {"r²SCAN+rVV10": 0.62, "RPBE": 1.03, "rev-vdW-DF2": 0.51}, "methods_on_its_sign": "they agree"}], "taking_off_an_atom": {"about": "The energy to take one atom of the surface into the gas, alone or with ligands from within 5 Å. PET-MAD-S ranked up to 12 unlike atoms that have enough within that reach, mostly with only their own and the nearest others, and DFT relaxed what the easiest of those left behind. That had no further search, so each value is an upper bound on its reaction's energy in this cell. A lone atom was taken from a modified site. Bonds and moves are net changes, since a like atom can drop into the hole. Only these products were tried.", "from_this_surface": [{"leaves_as": "Ni(g)", "its_unpaired_electrons_in_r²SCAN+rVV10": 2, "energy_eV": {"r²SCAN+rVV10": 5.2, "RPBE": 4.42, "rev-vdW-DF2": 5.16}, "methods_on_the_sign": "they agree", "bonds_cut": {"Al–Ni": 5, "Ni–Ni": 2, "Ni–N": 1}, "atoms_tried": 2, "largest_move_of_the_rest_Å": 0.23}], "from_the_starting_surface": [{"leaves_as": "Ni(g)", "its_unpaired_electrons_in_r²SCAN+rVV10": 2, "energy_eV": {"r²SCAN+rVV10": 5.87, "RPBE": 5.21, "rev-vdW-DF2": 5.91}, "methods_on_the_sign": "they agree", "bonds_cut": {"Al–Ni": 6}, "atoms_tried": 1, "largest_move_of_the_rest_Å": 0.11}]}, "the_modified_layer": {"about": "All in r²SCAN+rVV10, as means over each group. For the surface's own atoms, two numbers are the values before and after the modification. Bonds are judged by distance. A back bond joins two of the starting surface's atoms, other than H and terminal groups, and counts as broken once it's 25% longer or another atom has gone into it. ICOHP (more negative for a stronger covalent bond, and not a bond energy) and the bond order ICOBI come from our DFT code's own, still provisional projection, and compare only between bonds of the same elements. Bader's charges are left out where their basins are in doubt. Löwdin's depend on the projection, and show only trends.", "added_atoms": [{"atoms": "2 N, bonded to 3 Al", "height_over_those_Å": 0.58, "Bader_charge_e": -2.42, "Löwdin_charge_e": -1.01, "N–Al": {"length_Å": 1.807, "range_Å": [1.77, 1.85], "ICOHP_eV": -6.49, "ICOBI": 0.78}}, {"atoms": "1 N, bonded to 4 Al and 1 Ni, with at least one of those over 0.6 Å above it", "height_over_those_Å": 0.52, "Bader_charge_e": -2.33, "Löwdin_charge_e": -0.99, "N–Al": {"length_Å": 2.012, "range_Å": [1.82, 2.26], "ICOHP_eV": -4.44, "ICOBI": 0.51}, "N–Ni": {"length_Å": 1.924, "ICOHP_eV": -1.94, "ICOBI": 0.24}}, {"atoms": "1 N, bonded to 3 Al and 1 Ni", "height_over_those_Å": 0.54, "Bader_charge_e": -2.32, "Löwdin_charge_e": -1.03, "N–Al": {"length_Å": 1.85, "range_Å": [1.82, 1.9], "ICOHP_eV": -6.06, "ICOBI": 0.72}, "N–Ni": {"length_Å": 2.109, "ICOHP_eV": -1.27, "ICOBI": 0.18}}], "lowest_and_highest_added_atom_over_the_starting_top_Å": [0.29, 1.49], "mean_distance_to_the_nearest_like_added_atom_Å": {"N": 2.89}, "the_surface's_atoms": [{"atoms": "4 Al, bonded to 1 N of the added atoms", "rise_Å": 0.03, "Bader_charge_e": [1.64, 1.98], "change_of_Löwdin_charge_e": 0.32, "back_bonds_an_atom": {"before": 6.5, "kept": 5.5, "broken": 1.0, "new": {"Al": 0.8}}, "kept_back_bonds": {"to": "Ni", "length_Å": [2.496, 2.519], "ICOHP_eV": [-1.36, -1.44], "ICOBI": [0.218, 0.22]}}, {"atoms": "1 Al, bonded to 2 N of the added atoms", "rise_Å": 0.07, "Bader_charge_e": [1.51, 2.1], "change_of_Löwdin_charge_e": 0.66, "back_bonds_an_atom": {"before": 6.0, "kept": 5.0, "broken": 1.0, "new": {"Al": 1.0}}, "kept_back_bonds": {"to": "Ni", "length_Å": [2.513, 2.555], "ICOHP_eV": [-1.38, -1.15], "ICOBI": [0.234, 0.179]}}, {"atoms": "2 lifted Al, bonded to 2 N of the added atoms", "rise_Å": 3.19, "Bader_charge_e": [2.0, 2.03], "change_of_Löwdin_charge_e": 1.15, "back_bonds_an_atom": {"before": 8.0, "kept": 1.0, "broken": 7.0, "new": {"Al": 1.0, "Ni": 0.5}}, "kept_back_bonds": {"to": "Ni", "length_Å": [2.379, 2.473], "ICOHP_eV": [-1.43, -1.66], "ICOBI": [0.228, 0.309]}}, {"atoms": "1 Al, bonded to 3 N of the added atoms", "rise_Å": 1.01, "Bader_charge_e": [1.51, 2.43], "change_of_Löwdin_charge_e": 1.44, "back_bonds_an_atom": {"before": 6.0, "kept": 0.0, "broken": 6.0, "new": {"Al": 1.0}}}, {"atoms": "2 Ni, bonded to 1 N of the added atoms", "rise_Å": 0.02, "Bader_charge_e": [-1.81, -1.0], "change_of_Löwdin_charge_e": 0.06, "back_bonds_an_atom": {"before": 6.0, "kept": 5.0, "broken": 1.0, "new": {"Al": 0.5, "Ni": 1.0}}, "kept_back_bonds": {"to": "Al", "length_Å": [2.451, 2.479], "ICOHP_eV": [-1.57, -1.4], "ICOBI": [0.265, 0.226]}}], "broken_back_bonds_in_the_cell": 28}, "levels_eV": {"work_function_before_and_after": {"r²SCAN+rVV10": [4.87, 4.46], "RPBE": [4.62, 4.24], "rev-vdW-DF2": [4.89, 4.55]}, "its_change": {"r²SCAN+rVV10": -0.41, "RPBE": -0.38, "rev-vdW-DF2": -0.33}}, "other_structures": {"others_that_r²SCAN+rVV10_relaxed_to_within_0.01_to_0.2_eV_a_cell": 3, "some_with_other_sites_or_bonds (which needn't be the next lowest)": [{"r²SCAN+rVV10_energy_above_this_one_eV_a_cell": 0.06, "added_atoms": "3 N bonded to 4 Al; 1 N bonded to 3 Al. Broken bonds of the surface's own: 35. New ones: 23."}, {"r²SCAN+rVV10_energy_above_this_one_eV_a_cell": 0.13, "added_atoms": "2 N bonded to 4 Al; 1 N bonded to 2 Al and 1 Ni; 1 N bonded to 4 Al, with at least one of those over 0.6 Å above it. Broken bonds of the surface's own: 35. New ones: 24."}, {"r²SCAN+rVV10_energy_above_this_one_eV_a_cell": 0.18, "added_atoms": "1 N bonded to 2 Al and 1 Ni; 1 N bonded to 2 Al and 2 Ni; 1 N bonded to 3 Al; 1 N bonded to 3 Al and 2 Ni, with at least one of those over 0.6 Å above it. Broken bonds of the surface's own: 12. New ones: 7."}]}, "structure": {"about": "Relaxed in r²SCAN+rVV10, in Cartesian Å, and without its 32 deepest atoms.", "cell": [[11.43, 0.0, 0.0], [-5.715, 8.082, 0.0], [0.0, 0.0, 26.0]], "added": ["N 0.42 5.83 9.63", "N -1.19 3.33 9.28", "N -2.72 6.26 9.16", "N 7.27 3.98 8.42"], "others": ["Al 0.47 4.08 9.27", "Al -0.99 6.86 9.19", "Al -2.55 4.45 9.14", "Al 7.08 6.02 8.21", "Al 1.45 6.35 8.20", "Al -1.33 1.90 8.16", "Al 4.20 6.13 8.08", "Al 4.24 2.04 8.05", "Al 1.53 1.89 8.04", "Al 7.16 2.12 8.03", "Ni 2.77 4.00 7.98", "Ni -2.79 7.99 7.97", "Ni 5.41 4.11 7.96", "Ni 5.73 8.04 7.87", "Ni 8.58 0.14 7.83", "Ni 5.76 0.27 7.77", "Al 7.20 4.07 6.17", "Al 1.41 4.04 6.08", "Ni 2.75 6.11 6.07", "Ni 5.76 6.04 6.05", "Al -1.39 4.07 6.04", "Ni 0.02 6.12 6.01", "Ni 8.64 2.04 6.01", "Al -4.26 8.05 6.01", "Ni -0.01 1.99 6.00", "Ni 4.19 4.10 5.99", "Al 4.31 0.01 5.99", "Ni 2.84 2.00 5.99", "Ni 5.71 2.14 5.98", "Al 4.27 8.05 5.97", "Ni -2.83 6.07 5.95", "Ni 7.14 0.08 5.94"]}, "run_times": ["r²SCAN+rVV10 relaxation of the starting surface in our DFT code, with other functionals' single points (64 atoms): 1,199 s on 16 vCPUs (AMD EPYC).", "r²SCAN+rVV10 relaxations of a gas in our DFT code, with other functionals' single points, 5 runs (1 to 4 atoms): 29 to 468 s each on 8 vCPUs (AMD EPYC, Intel Xeon).", "relaxations with the treatment undone, on the learned potential PET-MAD-S (1.6): 16 s on 32 vCPUs (AMD EPYC 9755).", "r²SCAN+rVV10 relaxations of the surfaces that products leave behind, in our DFT code, with other functionals' single points, 2 runs (63 to 67 atoms): 813 to 907 s each on 32 vCPUs (Intel Xeon, Intel Xeon 6975P-C).", "basin hopping on the learned potentials PET-MAD-XS and PET-MAD-S (1.6), 4 runs (68 atoms): 462 to 875 s each on 16 vCPUs (AMD EPYC).", "random changes to structures, with no calculation, 2 runs: 4 to 6 s each on 4 vCPUs (AMD EPYC, Intel Xeon).", "relaxations with a learned potential, and not DFT, 6 runs (68 atoms): 1 to 20 s each on one shared H100.", "r²SCAN+rVV10 relaxations of a coverage's candidates in our DFT code, with other functionals' single points, 5 runs (68 atoms): 856 to 4,199 s each on 32 vCPUs (Intel Xeon, Intel Xeon 6975P-C)."]}